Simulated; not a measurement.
{"formula": "Cs2Ba(O2)2", "space_group": "I-42d", "property": "spin–orbit splittings at the band edges", "method": {"name": "r²SCAN with spin–orbit coupling", "program": "dft", "known_error": "In our tests on 11 semiconductors with no atom heavier than tellurium, r²SCAN's split-off energies were typically 5% under the measured ones (in Carrier and Wei, arXiv:cond-mat/0403409), while its gaps are usually too narrow, and its spin splittings have had only one test against measurement (Sakano et al., arXiv:1205.3005)."}, "notes": ["The bands, and so the gap, were made self-consistent with spin–orbit coupling, with no atom moved.", "Coordinates of k are in the reciprocal axes of the conventional cell.", "The remaining notes are on the crystal's structure and ground state.", "The gap in r²SCAN is typically 20 to 30% too narrow, by our tests."], "values": {"r²SCAN_gap_without_the_coupling_eV": 2.99, "r²SCAN_gap_with_the_coupling_eV": 2.98, "valence_top_at": "near k = (0.5, 0, 0)", "conduction_bottom_at": "near k = (0.02, 0, 0.48)", "valence_spin_splitting_meV": 25, "conduction_spin_splitting_meV": 0}, "structure": {"cell": {"a": 9.435, "c": 7.206}, "sites": [["Cs", "8d", 0.3533, 0.25, 0.125], ["Ba", "4a", 0, 0, 0], ["O", "16e", 0.0556, 0.2211, 0.222]], "relaxed_in": "r²SCAN", "starting_structure": "a guess, made by putting other elements into another crystal's structure, and relaxing or resizing it with learned potentials"}, "ground_state": {"method": "r²SCAN", "program": "dft", "energy_above_hull_meV_per_atom": 0, "magnetic_order": "none"}, "notes_on_the_results": {"notes": ["Without the coupling, neither edge is a threefold level that lies clear of the other bands, so no split-off energy is given.", "Spins at the valence edge: the band's two branches lie 25 meV apart. The edge is a valley away from the k-points at which time reversal makes them meet, so it has no linear coefficient.", "Spins at the conduction edge: the band's two branches lie within 1 meV of each other. The edge is a valley away from the k-points at which time reversal makes them meet, so it has no linear coefficient. Of such points the band comes nearest to the edge at the zone-boundary point k = (0.5, 0, 0.5), 69 meV higher, near which its branches part by 2αk, with α of 0.07 eV Å roughly along [1 0 3] and next to nothing across it."]}, "run_times": {"this_property": ["r²SCAN+SOC single point with band energies (14 atoms, 32 k-points, with a search for the band edges over many further k-points): 38 s on 16 vCPUs (AMD EPYC)."]}}